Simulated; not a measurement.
{"formula": "Y3Rh2IrIn3", "space_group": "P-62m", "property": "Bader charges", "method": {"name": "r²SCAN, with Bader's analysis of the density", "program": "our DFT code", "known_error": "In our tests on over 100 crystals, our DFT code's and VASP's mean charges of an element differed by 0.01 e in the median, and by about 0.3 e at most, in perchlorates, where our DFT code's match a calculation with all the electrons."}, "notes": ["A Bader charge is not an oxidation state: in a salt it's usually smaller, and in an alloy it also counts how the atoms share the space.", "Our own script averages the atoms' charges, and gives any maximum of the density on a bond between two like atoms of a non-metal or metalloid to those atoms.", "Electrons between the atoms, as in an electride, count as an atom's unless the density has a maximum there.", "The values leave out spin–orbit coupling."], "structure": {"cell": {"a": 7.463, "c": 3.964}, "sites": [["Y", "3f", 0.4041, 0, 0], ["Rh", "2d", "1/3", "2/3", 0.5], ["Ir", "1a", 0, 0, 0], ["In", "3g", 0.7427, 0, 0.5]], "relaxed_in": "r²SCAN", "starting_structure": "a calculated one from the Open Quantum Materials Database"}, "values": {"mean_charges_e": {"Y": 1.68, "Rh": -1.67, "Ir": -1.72, "In": 0.01}, "mean_basin_volumes_Å3": {"Y": 15.6, "Rh": 27.2, "Ir": 25.6, "In": 21.4}}, "ground_state": {"method": "r²SCAN", "program": "our DFT code", "energy_above_hull_meV_per_atom": 21, "magnetic_order": "none"}, "run_times": {"this_property": ["Our DFT code, r²SCAN single point with Bader charges (9 atoms, 588 k-points): 34 s on 4 vCPUs (AMD EPYC)."]}}